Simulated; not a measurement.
{"formula": "CaSn2P2", "space_group": "R-3m", "property": "optical response and colour of a metal", "method": {"name": "r²SCAN+rVV10", "program": "dft", "known_error": "In our tests on 21 metals, its reflectance near 633 nm missed the measured one by 4 percentage points in the median, but by 19 to 28 in copper, TiN and AuAl₂, and in an earlier test by 38 in VN."}, "notes": ["The spectrum is that of independent particles, without local fields or spin–orbit coupling. The free electrons' damping isn't calculated, but taken as 0.1 eV. The transitions between bands are smeared by 0.1 eV, and their lifetimes, which would smooth peaks and dips, are left out.", "A reflectance is a flat surface's at normal incidence, and the colour is that of its mirror reflection in daylight. They and ε are means over polarisations. The film is free-standing and has that mean ε, and the sunlight is AM1.5G. The sphere is far smaller than the wavelength, and a value for a range is a mean over photon energy."], "caution": "Some of these results are doubtful; see the notes after them.", "structure": {"cell": {"a": 4.042, "c": 25.676}, "sites": [["Ca", "3a", 0, 0, 0], ["Sn", "6c", 0, 0, 0.212], ["P", "6c", 0, 0, 0.4027]], "relaxed_in": "r²SCAN+rVV10", "starting_structure": "a calculated one from the Alexandria database"}, "values": {"unscreened_plasma_energy_of_free_electrons_eV": null, "polarisation_of_plasmon_and_onset": "none, as they are those of the mean ε", "lowest_plasmon_eV": null, "interband_onset_eV": 0.53, "reflectance_percent": {"450 nm": 50, "550 nm": 43, "633 nm": 43, "650 nm": 43}, "permittivity_at_633_nm": {"ε1": 16, "ε2": 12}, "interband_ε2": {"0.5 eV": 0.75, "0.75 eV": 3.3, "1 eV": 5.9, "1.25 eV": 10, "1.5 eV": 12, "2 eV": 12, "3 eV": 22, "5 eV": 11}, "colour_CIELAB": {"L*": 72, "a*": 2, "b*": -6, "C*": 6}, "sunlight_absorbed_by_an_opaque_piece_percent": 55, "daylight_through_a_10_nm_film_percent": 28, "width_of_hyperbolic_range_eV": 0.0, "absorption_of_a_small_sphere_in_water_um2_per_um3": {"400 to 700 nm": 6.0, "700 to 1350 nm": 2.2}, "mean_interband_ε2_from_800_to_2500_nm": 6.8}, "ground_state": {"method": "r²SCAN+rVV10", "program": "dft", "energy_above_hull_meV_per_atom": 0, "magnetic_order": "none"}, "notes_on_the_results": {"notes": ["In this method it is a semimetal, whose few free carriers depend on how the Fermi level is smeared. Their plasma energy comes out about 1.2 eV (1.3 across c and 0.9 along c), which is too rough to count as a value, and the plasmon gets none either.", "Up to 8 eV, the mean ε₂ of the transitions between bands has a local peak of 27 at 3.3 eV. It first reaches 1 at 0.53 eV.", "At 633 nm, depending on the polarisation, it reflects 44% across c and 40% along c, a contrast of 4 points.", "The absorption of a small sphere of it in water has no strong, clear peak between 0.5 and 5 eV, but rises to 36 μm² per μm³ by 5 eV. The sphere's plasmon needs ε₁ near −3.5 and a small ε₂.", "From 3.49 eV to 4.02 eV, ε₁ is negative for one polarisation and positive for another. But to count as hyperbolic it has to be larger in size than ε₂ in both, and no such range is 0.05 eV wide. Within that stretch it comes nearest at 3.83 eV, where ε is −6.7 + 23i across c and 8.3 + 28i along c."]}, "run_times": {"this_property": ["r²SCAN+rVV10 single point with independent-particle optics (5 atoms, 578 k-points, 40 empty bands): 19 min on 4 vCPUs (AMD EPYC)."]}}